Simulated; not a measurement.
{"what": "The passage of one Mo atom through monolayer 1T-ZrS₂ with two S vacancies, one in each face and as close as they can be.", "series": ["Metals through monolayer 1T-ZrS₂ with two S vacancies, one in each face and as close as they can be (the metal changes)", "Mo through openings in monolayer 1T-ZrS₂ (the opening changes)", "Mo through sheets with two chalcogen vacancies, one in each face and as close as they can be (the sheet changes)"], "method": "Plane-wave PAW DFT in our DFT code, with a smooth cutoff about 450 eV, Gaussian smearing of 0.01 eV, a dipole correction and a search for lower electronic states at each minimum and top. Structures, and every value that names no other method, are from r²SCAN+rVV10 on Γ alone, at its own lattice constant. The values of HSE06+rVV10, rev-vdW-DF2, RPBE are single points at those structures, and not their own minima or saddles. HSE06's rVV10 has our DFT code's own fitted damping. RPBE has no dispersion. Each value under energies includes the change that r²SCAN+rVV10 gave on a Γ-centred 3×3 k-mesh. The periodic cell is neutral, with one guest, and the sheet free-standing, with no substrate, metal film or field. Energies are static, with no zero-point or thermal terms, and with collinear spin and no spin–orbit coupling.", "search": "The learned potential PET-MAD-S 1.6 proposed the structures: it dropped the atom on up to ten spots of each face (or of one, where they're alike) and put it at 16 random places in the sheet, all within 3.4 Å of the defect's middle, and relaxed 15 ways through, of which 3 had their minima relaxed in DFT. The minima and tops given here were then relaxed in r²SCAN+rVV10, with every atom free and the cell fixed, the tops by a climbing elastic band. The atom was also dropped into the widest channel in r²SCAN+rVV10 itself. The path is the lowest over all those hops, which may be joined through copies by symmetry. Hops that looked far lower than the highest weren't climbed. No path was tried on which the atom stays behind in place of one of the sheet's, so a lower route may exist. The landings and the path were chosen on the coarser k-mesh. In choosing the deepest minimum, one more within 0.15 eV of the lowest was also compared on the finer one.", "lab_check": "The barriers are unchecked, as we found no measured one for a metal's passage through a known opening. Against related measurements, mostly on supported sheets or bulk crystals, r²SCAN+rVV10 missed two of our marks. Taking a top under the free atom's energy plus 0.3 eV as passable, it gave 4 of 5 reported outcomes (3 of them inferred with DFT's help), but not the only one that was blocked, Au at bilayer silica. For K on graphene it gave a binding 46% (0.46 eV) stronger, and a height just over 7% lower, than those on graphite, against marks of 25% and 7%. It met our marks on 6 bond lengths in graphene's holes (1.2% off on average; 4 are EXAFS fits of N-doped carbon powders) and on adatoms' sites and magnetism (5 of 6 right, but not Co's site).", "known_errors": "The search can miss a lower path or minimum. A second one, with other random starts and twice the effort, moved 5 of 58 random cases' barriers by over 0.1 eV: one down by 0.4 eV (53%), and four up by 8 to 14%. Another learned potential led DFT to a barrier over 0.1 eV lower in 2 of 27 (by 4 to 5%), and to such a deeper minimum in 1 of 28 (by 7% of its binding). Cells about twice as large moved 10 barriers by 0.05 eV on average (1.5% of their mean, but 45% of the smallest), and their binding energies by up to 7%, though the cases that depend most on the k-mesh weren't among them. In 4 cases VASP, on the same structures, differed by up to 0.02 eV in the barrier (at most 8%) and up to 0.13 eV in the binding energy (29% of that one).", "definitions": "A minimum counts if the guest has pulled none of the sheet's atoms from its place and lies within 4.2 Å of the defect's axis, or else only where no other was found. A landing is the lowest such one that an atom dropped from that side relaxed into, which can lie within the sheet, or at which the proposed paths stopped at over 1.9 Å from the middle on that side, if the way from there has the same top. A barrier is the path's top over that landing, so it leaves out the energy to get away again afterwards. The binding energy is the free atom's and the empty sheet's, less that of the deepest minimum that counts, which needn't lie on the path. A height is over the sheet's middle plane, as that lies about the atom. The solid metal is bcc Mo.", "doubts": ["Some of these results are doubtful; see the notes after them."], "empty_sheet": {"cell": "Zr16S30", "unstrained_lattice_constant_A": 3.678, "faces_are_alike": true, "widest_straight_channel_radius_to_the_nuclei_A": 2.24, "cell_moment_muB": {"r²SCAN+rVV10": 2.0, "HSE06+rVV10": 2.0, "rev-vdW-DF2": 2.0, "RPBE": 2.0}, "about_the_moments": "On the finer k-mesh r²SCAN+rVV10 gives the cell 2.22 μB, so these moments, and the splitting of any levels, come partly from the coarser one.", "highest_filled_and_lowest_empty_level_from_the_upper_vacuum_eV": {"r²SCAN+rVV10": [-5.22, -5.12], "HSE06+rVV10": [-5.25, -4.98]}, "about": "This is the lowest form that was found from starts near the plain cut. One whose atoms have hopped to other sites could be lower.", "largest_move_as_the_opening_relaxed_A": 0.41}, "free_atom_moment_muB": {"r²SCAN+rVV10": 6.0, "HSE06+rVV10": 6.0, "rev-vdW-DF2": 6.0, "RPBE": 6.0}, "outcome": "A trap lies on the path, out of which the atom has to climb about 1.3 eV in r²SCAN+rVV10, more than the barrier from above. In r²SCAN+rVV10 the cell's moment is 2 μB at the upper landing and 0 at the top, so the barrier assumes that the spin changes freely on the way.", "energies": {"barrier_from_above_eV": {"r²SCAN+rVV10": 1.23, "HSE06+rVV10": 1.31, "rev-vdW-DF2": 0.97, "RPBE": 1.12}, "top_over_the_free_atom_eV": {"r²SCAN+rVV10": -2.54, "HSE06+rVV10": -2.53, "rev-vdW-DF2": -3.42, "RPBE": -2.25}, "top_over_the_deepest_minimum_eV": {"r²SCAN+rVV10": 1.35, "HSE06+rVV10": 1.48, "rev-vdW-DF2": 1.25, "RPBE": 1.43}, "deepest_minimum_over_the_solid_metal_eV": {"r²SCAN+rVV10": 2.1}, "top_over_the_solid_metal_eV": {"r²SCAN+rVV10": 3.45}, "deepest_minimum_over_an_adatom_on_the_perfect_sheet_eV": {"r²SCAN+rVV10": -0.33, "HSE06+rVV10": -0.5, "rev-vdW-DF2": -0.04, "RPBE": -0.05}, "top_over_an_adatom_on_the_perfect_sheet_eV": {"r²SCAN+rVV10": 1.02, "HSE06+rVV10": 0.98, "rev-vdW-DF2": 1.2, "RPBE": 1.37}}, "landing_from_above": {"height_A": 1.61, "nearest_neighbours_A": {"S": [2.39, 2.39], "Zr": [2.69, 2.69, 2.94]}, "guest_hirshfeld_moment_muB": 1.25, "guest_bader_charge_e": -0.27, "largest_move_of_a_sheet_atom_A": 0.26, "cell_moment_muB": {"r²SCAN+rVV10": 2.0, "HSE06+rVV10": 2.0, "rev-vdW-DF2": 0.0, "RPBE": 2.0}, "highest_filled_and_lowest_empty_level_from_the_upper_vacuum_eV": {"r²SCAN+rVV10": [-5.29, -5.0], "HSE06+rVV10": [-5.42, -4.89]}}, "deepest_minimum": {"height_A": 1.91, "nearest_neighbours_A": {"S": [2.32, 2.34, 2.37], "Zr": [2.83, 2.86, 2.91]}, "guest_hirshfeld_moment_muB": 1.49, "guest_bader_charge_e": 0.37, "sheet_bonds_opened": ["S–Zr from 2.64 to 4.64 Å"], "sheet_bonds_made": ["S–Zr from 4.62 to 2.62 Å"], "largest_move_of_a_sheet_atom_A": 3.34, "cell_moment_muB": {"r²SCAN+rVV10": 0.0, "HSE06+rVV10": 0.0, "rev-vdW-DF2": 0.0, "RPBE": 0.0}, "about_the_moments": "On the finer k-mesh r²SCAN+rVV10 gives the cell 0.21 μB, so these moments, and the splitting of any levels, come partly from the coarser one.", "highest_filled_and_lowest_empty_level_from_the_upper_vacuum_eV": {"r²SCAN+rVV10": [-5.02, -4.84], "HSE06+rVV10": [-5.11, -4.7]}}, "top_of_the_path": {"height_A": 0.0, "nearest_neighbours_A": {"S": [2.48, 2.48], "Zr": [2.49, 2.49, 3.33, 3.33]}, "guest_hirshfeld_moment_muB": 1.52, "guest_bader_charge_e": -0.18, "largest_move_of_a_sheet_atom_A": 0.88, "cell_moment_muB": {"r²SCAN+rVV10": 0.0, "HSE06+rVV10": 0.0, "rev-vdW-DF2": 0.0, "RPBE": 0.0}, "about_the_moments": "On the finer k-mesh r²SCAN+rVV10 gives the cell 0.22 μB, so these moments, and the splitting of any levels, come partly from the coarser one.", "highest_filled_and_lowest_empty_level_from_the_upper_vacuum_eV": {"r²SCAN+rVV10": [-5.24, -5.09], "HSE06+rVV10": [-5.29, -4.95]}, "energy_of_bending_the_sheet_alone_eV": 1.39}, "path": {"about": "From above to below, in r²SCAN+rVV10, without the finer mesh. Energies count from the landing from above, and the images' include the smearing's entropy.", "steps": [{"minimum_eV": 0.0, "height_A": 1.61, "nearest_neighbours_A": {"S": [2.39, 2.39], "Zr": [2.69, 2.69, 2.94]}}, {"hop": "climbed", "top_eV": 0.02, "images_height_A": [1.61, 1.63, 1.67, 1.68, 1.69], "images_eV": [0.0, 0.02, 0.0, 0.01, 0.01], "images_cell_moment_muB": [2.0, 2.0, 0.0, 2.0, 2.0]}, {"minimum_eV": 0.01, "height_A": 1.69, "nearest_neighbours_A": {"S": [2.33, 2.33], "Zr": [2.8, 2.82, 2.83]}}, {"hop": "climbed", "top_eV": 0.84, "images_height_A": [1.69, 1.8, 1.9, 1.75, 1.59, 1.77, 1.91], "images_eV": [0.01, 0.57, 0.63, 0.84, 0.08, -0.18, -0.29], "images_cell_moment_muB": [2.0, 2.0, 2.0, 2.0, 2.0, 2.0, 2.0]}, {"minimum_eV": -0.31, "height_A": 1.91, "nearest_neighbours_A": {"S": [2.32, 2.34, 2.37], "Zr": [2.83, 2.86, 2.91]}}, {"hop": "climbed", "top_eV": 1.02, "images_height_A": [1.91, 1.1, 0.92, 1.55, 0.96, 0.0, -0.85, -1.22, -1.91], "images_eV": [-0.31, 0.44, 0.46, 0.35, 0.55, 1.02, 0.82, 0.23, -0.31], "images_cell_moment_muB": [0.0, 2.0, 0.0, 0.0, 0.0, 0.0, 0.0, 0.0, 0.0], "its_dips_relaxed": [{"minimum_eV": -0.22, "height_A": 2.21, "nearest_neighbours_A": {"S": [2.34, 2.34, 2.38], "Zr": [2.87, 2.89, 2.97]}}]}, {"minimum_eV": -0.31, "height_A": -1.91, "nearest_neighbours_A": {"S": [2.32, 2.34, 2.37], "Zr": [2.83, 2.86, 2.91]}}, {"hop": "a copy of another by symmetry", "top_eV": 0.84, "images_height_A": [-1.91, -1.77, -1.59, -1.75, -1.9, -1.8, -1.69], "images_eV": [-0.29, -0.18, 0.08, 0.84, 0.63, 0.57, 0.01], "images_cell_moment_muB": [2.0, 2.0, 2.0, 2.0, 2.0, 2.0, 2.0]}, {"minimum_eV": 0.01, "height_A": -1.69, "nearest_neighbours_A": {"S": [2.33, 2.33], "Zr": [2.8, 2.82, 2.83]}}, {"hop": "a copy of another by symmetry", "top_eV": 0.02, "images_height_A": [-1.69, -1.68, -1.67, -1.63, -1.61], "images_eV": [0.01, 0.01, 0.0, 0.02, 0.0], "images_cell_moment_muB": [2.0, 2.0, 0.0, 2.0, 2.0]}, {"minimum_eV": 0.0, "height_A": -1.61, "nearest_neighbours_A": {"S": [2.39, 2.39], "Zr": [2.69, 2.69, 2.94]}}], "crosses_this_far_from_the_axis_A": 0.0, "higher_paths_tops_eV": [1.28, 1.45, 1.52]}, "structures": {"about": "Cartesian positions in Å, from r²SCAN+rVV10, of the guest and of 24 of the sheet's atoms about its way.", "cell": [[14.714, 0.0, 0.0], [-7.357, 12.742, 0.0], [0.0, 0.0, 17.0]], "empty": ["Zr -1.08 1.88 0.00", "Zr -2.81 4.87 0.00", "S -0.90 3.76 1.49", "S -2.80 2.66 -1.49", "Zr 2.81 -4.87 0.00", "Zr 1.08 -1.88 0.00", "S 2.80 -2.66 1.49", "S 0.90 -3.76 -1.49", "Zr 3.03 1.75 -0.27", "S 4.54 0.57 1.35", "S 2.62 -0.50 -1.39", "Zr 0.93 4.80 -0.05", "S 2.76 3.65 1.35", "S 0.88 2.52 -1.39", "Zr 4.62 -1.59 -0.05", "S 4.75 2.74 -1.58", "S -4.75 -2.74 1.58", "Zr -4.62 1.59 0.05", "S -2.62 0.50 1.38", "S -4.54 -0.57 -1.35", "Zr -0.93 -4.80 0.05", "Zr -3.03 -1.75 0.27", "S -0.88 -2.52 1.39", "S -2.76 -3.65 -1.35"], "landing_from_above": ["Mo -0.55 -0.32 1.62", "Zr -0.96 1.69 -0.12", "Zr -2.79 4.78 -0.06", "S -0.90 3.68 1.38", "S -2.84 2.65 -1.52", "Zr 2.74 -4.81 -0.06", "Zr 0.98 -1.67 -0.12", "S 2.74 -2.62 1.38", "S 0.87 -3.78 -1.52", "Zr 2.83 1.63 -0.13", "S 4.51 0.52 1.40", "S 2.76 -0.53 -1.51", "Zr 0.91 4.78 -0.06", "S 2.70 3.65 1.40", "S 0.92 2.65 -1.51", "Zr 4.59 -1.60 -0.06", "S 4.62 2.67 -1.44", "S -4.66 -2.69 1.62", "Zr -4.54 1.58 0.06", "S -2.73 0.66 1.53", "S -4.50 -0.59 -1.33", "Zr -0.91 -4.72 0.06", "Zr -2.85 -1.64 0.33", "S -0.79 -2.69 1.53", "S -2.76 -3.60 -1.33"], "deepest_minimum": ["Mo -0.96 -0.54 2.01", "Zr -0.91 1.72 0.18", "Zr -2.76 4.75 -0.14", "S -0.88 3.81 1.44", "S -2.64 2.58 -1.50", "Zr 2.83 -4.86 -0.11", "Zr 0.91 -1.88 0.36", "S 2.89 -2.74 1.50", "S 0.94 -3.57 -1.44", "Zr 2.77 1.87 0.14", "S 4.56 0.47 1.27", "S 1.06 0.48 1.39", "Zr 0.92 4.84 -0.20", "S 2.78 3.87 1.42", "S 0.93 2.53 -1.45", "Zr 4.92 -1.78 0.20", "S 4.52 2.58 -1.51", "S -4.63 -2.76 1.45", "Zr -4.52 1.55 -0.10", "S -2.90 0.62 1.52", "S -4.45 -0.57 -1.50", "Zr -0.90 -4.78 -0.06", "Zr -2.84 -1.67 0.17", "S -0.95 -2.88 1.65", "S -2.66 -3.61 -1.48"], "top_of_the_path": ["Mo 0.00 0.00 0.00", "Zr -1.40 1.89 0.83", "Zr -2.85 4.87 0.20", "S -0.94 4.06 1.90", "S -2.81 2.59 -1.06", "Zr 2.85 -4.87 -0.20", "Zr 1.40 -1.89 -0.83", "S 2.81 -2.59 1.06", "S 0.94 -4.06 -1.90", "Zr 2.94 1.55 -0.29", "S 4.50 0.43 1.26", "S 3.13 -0.46 -1.92", "Zr 0.86 4.70 0.20", "S 2.82 3.54 1.38", "S 0.57 2.24 -0.91", "Zr 4.75 -1.67 -0.33", "S 4.66 2.72 -1.55", "S -4.67 -2.72 1.55", "Zr -4.75 1.67 0.33", "S -3.13 0.46 1.92", "S -4.50 -0.43 -1.26", "Zr -0.86 -4.70 -0.20", "Zr -2.94 -1.55 0.29", "S -0.57 -2.24 0.91", "S -2.82 -3.54 -1.38"]}, "notes_on_the_results": {"doubts": ["The finer k-mesh moved r²SCAN+rVV10's barrier from 1.03 to 1.23 eV, so it probably depends on the cell's size too."]}, "run_times": ["relaxation with r²SCAN+rVV10 in our DFT code (3 atoms): 7 s on 8 vCPUs (AMD EPYC).", "starting structures, relaxed by the learned potential PET-MAD-S 1.6 (46 atoms): 48 s on 4 vCPUs (AMD EPYC).", "r²SCAN+rVV10 relaxations in our DFT code, with searches for lower electronic states, 26 runs (46 to 47 atoms): 164 to 474 s each on 16 vCPUs (AMD EPYC).", "a search for resting places and paths, by the learned potential PET-MAD-S 1.6 (47 atoms): 682 s on 8 vCPUs (AMD EPYC).", "r²SCAN+rVV10 climbing elastic band in our DFT code, with a search for lower electronic states at its top, 12 runs (47 atoms): 521 to 2,801 s each on 16 vCPUs (AMD EPYC).", "single points in our DFT code, with searches for lower electronic states, by r²SCAN+rVV10, rev-vdW-DF2, RPBE, 6 runs (1 to 47 atoms): 29 to 533 s each on 16 vCPUs (AMD EPYC).", "HSE06+rVV10 single point in our DFT code, started from r²SCAN+rVV10's, with searches for lower electronic states, 5 runs (1 to 47 atoms): 16 to 41 s each on one H200.", "single points in our DFT code, with searches for lower electronic states, by r²SCAN+rVV10 (46 atoms): 121 s on 16 vCPUs (Intel Xeon).", "r²SCAN+rVV10 relaxation of the solid metal in our DFT code (1 atoms): 9 s on 8 vCPUs (AMD EPYC)."]}